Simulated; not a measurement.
{"formula": "SrCa2ZnSe4", "space_group": "Cmcm", "property": "infrared spectrum", "method": {"name": "r²SCAN+rVV10, from the harmonic vibrations at Γ and the Born charges, with the response to a field in r²SCAN", "program": "dft", "known_error": "In our tests of r²SCAN on 200 measured infrared and Raman lines of 41 crystals, half of the frequencies were within 1.6% and nine in ten within 7%, soft ones worst, but no intensity was compared with a measurement."}, "notes": ["By symmetry, the optical modes are 7Ag + 5B1g + 2B2g + 7B3g, seen in Raman spectra alone; 8B1u + 8B2u + 5B3u, seen in infrared spectra alone; and 3Au, seen in neither.", "Only a few kinds of bond are examined in naming a mode's motion, so it may also stretch others.", "The lines are at their harmonic, transverse frequencies, and a negative one is imaginary. Stability away from Γ wasn't calculated. Intensities are areas, averaged over directions and for a mole of the formula as it's written. A relative one has the largest as 100, and is null where symmetry forbids the line. Brackets give the direction of the field that is absorbed. Only the main shares of the kinetic energy are given.", "The remaining notes are on the crystal's structure and ground state.", "The gap in r²SCAN+rVV10 is typically 20 to 30% too narrow, by our tests."], "caution": "Some of these results are doubtful; see the notes after them.", "structure": {"cell": {"a": 4.128, "b": 13.874, "c": 14.477}, "sites": [["Sr", "4c", 0, 0.1176, 0.25], ["Ca", "8f", 0, 0.3697, 0.0544], ["Zn", "4c", 0, 0.8434, 0.25], ["Se", "4a", 0, 0, 0], ["Se", "4c", 0, 0.445, 0.25], ["Se", "8f", 0, 0.2695, 0.6224]], "relaxed_in": "r²SCAN+rVV10", "starting_structure": "a calculated one from the Alexandria database"}, "values": {"infrared_active_lines": 21, "strongest_line_cm-1": null, "as_calculated_for_the_unstable_structure": {"strongest_line_cm-1": 206, "its_intensity_km_per_mol": 372, "total_intensity_km_per_mol": 1983, "highest_polar_longitudinal_frequency_cm-1": 267, "lines": [{"frequency_cm-1": -41, "symmetry": "B1u (∥ c)", "relative_intensity": 14, "raman_active": false, "kinetic_energy": "Se 64%, Sr 32%"}, {"frequency_cm-1": 49, "symmetry": "B2u (∥ b)", "relative_intensity": 3, "raman_active": false, "kinetic_energy": "Se 92%"}, {"frequency_cm-1": 50, "symmetry": "B1g", "relative_intensity": null, "raman_active": true, "kinetic_energy": "Se 49%, Sr 29%, Zn 19%"}, {"frequency_cm-1": 54, "symmetry": "Ag", "relative_intensity": null, "raman_active": true, "kinetic_energy": "Se 46%, Sr 30%, Zn 23%"}, {"frequency_cm-1": 58, "symmetry": "Au", "relative_intensity": null, "raman_active": false, "kinetic_energy": "Se 72%, Ca 28%"}, {"frequency_cm-1": 60, "symmetry": "B3g", "relative_intensity": null, "raman_active": true, "kinetic_energy": "Sr 76%, Se 23%"}, {"frequency_cm-1": 68, "symmetry": "B1u (∥ c)", "relative_intensity": 9, "raman_active": false, "kinetic_energy": "Se 70%, Ca 21%"}, {"frequency_cm-1": 86, "symmetry": "B3u (∥ a)", "relative_intensity": 2, "raman_active": false, "kinetic_energy": "Se 49%, Zn 35%"}, {"frequency_cm-1": 91, "symmetry": "B1g", "relative_intensity": null, "raman_active": true, "kinetic_energy": "Se 46%, Zn 40%"}, {"frequency_cm-1": 92, "symmetry": "B2g", "relative_intensity": null, "raman_active": true, "kinetic_energy": "Se 93%"}, {"frequency_cm-1": 94, "symmetry": "B3u (∥ a)", "relative_intensity": 0, "raman_active": false, "kinetic_energy": "Sr 45%, Se 33%"}, {"frequency_cm-1": 95, "symmetry": "B1u (∥ c)", "relative_intensity": 1, "raman_active": false, "kinetic_energy": "Sr 44%, Se 33%"}, {"frequency_cm-1": 96, "symmetry": "B2u (∥ b)", "relative_intensity": 2, "raman_active": false, "kinetic_energy": "Se 52%, Ca 21%, Zn 18%"}, {"frequency_cm-1": 96, "symmetry": "B3g", "relative_intensity": null, "raman_active": true, "kinetic_energy": "Se 65%, Zn 32%"}, {"frequency_cm-1": 102, "symmetry": "B3g", "relative_intensity": null, "raman_active": true, "kinetic_energy": "Se 61%, Zn 22%, Ca 16%"}, {"frequency_cm-1": 110, "symmetry": "Au", "relative_intensity": null, "raman_active": false, "kinetic_energy": "Se 89%"}, {"frequency_cm-1": 116, "symmetry": "B1g", "relative_intensity": null, "raman_active": true, "kinetic_energy": "Sr 56%, Se 37%"}, {"frequency_cm-1": 117, "symmetry": "Ag", "relative_intensity": null, "raman_active": true, "kinetic_energy": "Sr 49%, Se 23%, Zn 16%"}, {"frequency_cm-1": 118, "symmetry": "B1u (∥ c)", "relative_intensity": 0, "raman_active": false, "kinetic_energy": "Se 91%"}, {"frequency_cm-1": 121, "symmetry": "B2u (∥ b)", "relative_intensity": 21, "raman_active": false, "kinetic_energy": "Sr 63%, Se 28%"}, {"frequency_cm-1": 123, "symmetry": "B3u (∥ a)", "relative_intensity": 30, "raman_active": false, "kinetic_energy": "Se 62%, Sr 35%"}, {"frequency_cm-1": 127, "symmetry": "B3g", "relative_intensity": null, "raman_active": true, "kinetic_energy": "Se 69%, Sr 17%"}, {"frequency_cm-1": 138, "symmetry": "Ag", "relative_intensity": null, "raman_active": true, "kinetic_energy": "Se 77%"}, {"frequency_cm-1": 138, "symmetry": "B1u (∥ c)", "relative_intensity": 24, "raman_active": false, "kinetic_energy": "Se 72%"}, {"frequency_cm-1": 147, "symmetry": "B2u (∥ b)", "relative_intensity": 28, "raman_active": false, "kinetic_energy": "Se 74%, Ca 20%"}, {"frequency_cm-1": 155, "symmetry": "Ag", "relative_intensity": null, "raman_active": true, "kinetic_energy": "Se 54%, Ca 37%"}, {"frequency_cm-1": 172, "symmetry": "B2u (∥ b)", "relative_intensity": 18, "raman_active": false, "kinetic_energy": "Se 74%, Ca 26%"}, {"frequency_cm-1": 173, "symmetry": "B3u (∥ a)", "relative_intensity": 60, "raman_active": false, "kinetic_energy": "Se 60%, Zn 39%", "motion": "stretches Zn–Se"}, {"frequency_cm-1": 173, "symmetry": "B1g", "relative_intensity": null, "raman_active": true, "kinetic_energy": "Se 56%, Zn 35%", "motion": "stretches Zn–Se"}, {"frequency_cm-1": 175, "symmetry": "B2g", "relative_intensity": null, "raman_active": true, "kinetic_energy": "Ca 93%"}, {"frequency_cm-1": 175, "symmetry": "B1g", "relative_intensity": null, "raman_active": true, "kinetic_energy": "Ca 83%"}, {"frequency_cm-1": 181, "symmetry": "B2u (∥ b)", "relative_intensity": 0, "raman_active": false, "kinetic_energy": "Se 48%, Zn 31%, Ca 22%"}, {"frequency_cm-1": 182, "symmetry": "B1u (∥ c)", "relative_intensity": 30, "raman_active": false, "kinetic_energy": "Ca 69%, Se 23%"}, {"frequency_cm-1": 188, "symmetry": "B3g", "relative_intensity": null, "raman_active": true, "kinetic_energy": "Ca 74%, Se 22%"}, {"frequency_cm-1": 198, "symmetry": "Ag", "relative_intensity": null, "raman_active": true, "kinetic_energy": "Ca 59%, Se 33%"}, {"frequency_cm-1": 206, "symmetry": "Au", "relative_intensity": null, "raman_active": false, "kinetic_energy": "Ca 61%, Se 39%"}, {"frequency_cm-1": 206, "symmetry": "B3u (∥ a)", "relative_intensity": 100, "raman_active": false, "kinetic_energy": "Ca 61%, Se 39%"}, {"frequency_cm-1": 207, "symmetry": "B1u (∥ c)", "relative_intensity": 95, "raman_active": false, "kinetic_energy": "Se 58%, Ca 29%"}, {"frequency_cm-1": 221, "symmetry": "B2u (∥ b)", "relative_intensity": 94, "raman_active": false, "kinetic_energy": "Ca 44%, Se 33%, Zn 22%"}, {"frequency_cm-1": 224, "symmetry": "B1u (∥ c)", "relative_intensity": 0, "raman_active": false, "kinetic_energy": "Ca 39%, Se 32%, Zn 28%", "motion": "stretches Zn–Se"}, {"frequency_cm-1": 230, "symmetry": "B3g", "relative_intensity": null, "raman_active": true, "kinetic_energy": "Ca 68%, Se 21%"}, {"frequency_cm-1": 230, "symmetry": "Ag", "relative_intensity": null, "raman_active": true, "kinetic_energy": "Se 57%, Zn 23%, Ca 20%", "motion": "stretches Zn–Se"}, {"frequency_cm-1": 235, "symmetry": "B3g", "relative_intensity": null, "raman_active": true, "kinetic_energy": "Se 38%, Zn 33%, Ca 27%", "motion": "stretches Zn–Se"}, {"frequency_cm-1": 244, "symmetry": "Ag", "relative_intensity": null, "raman_active": true, "kinetic_energy": "Ca 67%, Zn 20%"}, {"frequency_cm-1": 258, "symmetry": "B2u (∥ b)", "relative_intensity": 0, "raman_active": false, "kinetic_energy": "Ca 45%, Se 43%"}]}}, "ground_state": {"method": "r²SCAN+rVV10", "program": "dft", "energy_above_hull_meV_per_atom": 68, "magnetic_order": "none"}, "notes_on_the_results": {"notes": ["The second strongest line, at 207 cm⁻¹, is 95% as strong as the strongest, so a small error could make them change places. No line or strength counts as a value, since the structure is unstable.", "The Born charges, as means over directions and each element's atoms, are 2.61 for Sr, 2.33 for Ca, 1.90 for Zn and −2.29 for Se. A line's dipole needn't follow from the mean Born charges, since their principal values run from −2.92 to −1.76 for Se.", "An imaginary frequency means that in r²SCAN+rVV10 the crystal would distort along that vibration. Moving the atoms along the vibration at 41i cm⁻¹ would lower the space group to Cmc2_1."]}, "run_times": {"this_property": ["r²SCAN+rVV10 finite-difference Γ-point phonons with their ground state (16 atoms, 48 k-points): 2.6 min on 16 vCPUs (Intel Xeon).", "r²SCAN DFPT permittivity and Born charges with their ground state (16 atoms, 48 k-points, further k-points of its own for the field's response): 56 s on 16 vCPUs (Intel Xeon).", "Together these used 57 vCPU-minutes."]}}